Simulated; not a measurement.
{"formula": "Sc2MgRh2", "space_group": "Immm", "property": "Bader charges", "method": {"name": "r²SCAN, with Bader's analysis of the density", "program": "our DFT code", "known_error": "In our tests on over 100 crystals, our DFT code's and VASP's mean charges of an element differed by 0.01 e in the median, and by about 0.3 e at most, in perchlorates, where our DFT code's match a calculation with all the electrons."}, "notes": ["A Bader charge is not an oxidation state: in a salt it's usually smaller, and in an alloy it also counts how the atoms share the space.", "Our own script averages the atoms' charges, and gives any maximum of the density on a bond between two like atoms of a non-metal or metalloid to those atoms.", "Electrons between the atoms, as in an electride, count as an atom's unless the density has a maximum there."], "structure": {"cell": {"a": 4.19, "b": 5.748, "c": 7.512}, "sites": [["Sc", "4i", 0, 0, 0.297], ["Mg", "2b", 0, 0.5, 0.5], ["Rh", "4g", 0, 0.2707, 0]], "relaxed_in": "r²SCAN", "starting_structure": "a calculated one from the Alexandria database"}, "values": {"mean_charges_e": {"Sc": 1.53, "Mg": 1.46, "Rh": -2.26}, "mean_basin_volumes_Å3": {"Sc": 11.7, "Mg": 6.5, "Rh": 30.3}}, "ground_state": {"method": "r²SCAN", "program": "our DFT code", "energy_above_hull_meV_per_atom": 119, "magnetic_order": "none"}, "run_times": {"this_property": ["Our DFT code, r²SCAN single point with Bader charges (5 atoms, 1,152 k-points): 30 s on 4 vCPUs (Intel Xeon)."]}}